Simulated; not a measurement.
{"formula": "SrMnFeC2", "space_group": "I-4m2", "property": "optical response and colour of a metal", "method": {"name": "r²SCAN", "program": "dft", "known_error": "In our tests on 21 metals, its reflectance near 633 nm missed the measured one by 4 percentage points in the median, but by 19 to 28 in copper, TiN and AuAl₂, and in an earlier test by 38 in VN."}, "notes": ["The spectrum is that of independent particles, without local fields or spin–orbit coupling. The free electrons' damping isn't calculated, but taken as 0.1 eV. The transitions between bands are smeared by 0.1 eV, and their lifetimes, which would smooth peaks and dips, are left out.", "A reflectance is a flat surface's at normal incidence, and the colour is that of its mirror reflection in daylight. They and ε are means over polarisations. The film is free-standing and has that mean ε, and the sunlight is AM1.5G. The sphere is far smaller than the wavelength, and a value for a range is a mean over photon energy.", "These are the figures of the magnetic order that is given, and can change much with that order. The plasma energy and colour can be far off if the moments are false.", "The lowest plasmon is taken as the first energy at which ε₁ rises through zero with an ε₂ under 2, or under 5 if that zero is sharp. The strongest peak of energy loss can lie far higher. Over 8 eV ε₁ often grazes zero, so the plasmon can be many eV wide, and another zero could have counted. Its energy hasn't been tested against measurement.", "The remaining notes are on the crystal's structure and ground state.", "r²SCAN puts the magnetic metals Cr, Fe and Co too low in energy beside many of their compounds, so one that has been made can seem unstable, most of all where that element is among its competing phases.", "r²SCAN can give a metal moments that are too large, or that the real one lacks, and can choose the wrong order."], "values": {"unscreened_plasma_energy_of_free_electrons_eV": 1.99, "least_unscreened_plasma_energy_over_polarisations_eV": 1.3, "polarisation_of_plasmon_and_onset": "across c", "lowest_plasmon_eV": 11.91, "interband_onset_eV": null, "reflectance_percent": {"450 nm": 34, "550 nm": 43, "633 nm": 44, "650 nm": 44}, "permittivity_at_633_nm": {"ε1": 3.3, "ε2": 14}, "interband_ε2": {"0.5 eV": 21, "0.75 eV": 26, "1 eV": 15, "1.25 eV": 13, "1.5 eV": 16, "2 eV": 14, "3 eV": 6.2, "5 eV": 8.5}, "colour_CIELAB": {"L*": 71, "a*": 0, "b*": 10, "C*": 10}, "sunlight_absorbed_by_an_opaque_piece_percent": 59, "daylight_through_a_10_nm_film_percent": 38, "width_of_hyperbolic_range_eV": 0.0, "absorption_of_a_small_sphere_in_water_um2_per_um3": {"400 to 700 nm": 19, "700 to 1350 nm": 5.7}, "mean_interband_ε2_from_800_to_2500_nm": 18}, "structure": {"cell": {"a": 3.589, "c": 10.497}, "sites": [["Sr", "2a", 0, 0, 0], ["Mn", "2c", 0, 0.5, 0.25], ["Fe", "2d", 0, 0.5, 0.75], ["C", "4e", 0, 0, 0.3242]], "relaxed_in": "r²SCAN", "starting_structure": "a calculated one from the Alexandria database"}, "ground_state": {"method": "r²SCAN", "program": "dft", "energy_above_hull_meV_per_atom": 105, "magnetic_order": "ferrimagnetic"}, "notes_on_the_results": {"notes": ["The free electrons' plasma energy is 1.99 eV (2.3 across c and 1.3 along c). The plasmon is given for light polarised across c, where the crystal conducts best. That polarisation's ε₁ first rises through zero at 0.35 eV, but with an ε₂ of 40 that is too damped to count as a plasmon. The lowest zero that is sharp, or has little loss, is the plasmon at 11.91 eV.", "Up to 8 eV, the mean ε₂ of the transitions between bands has local peaks of 26 at 0.8 eV, 16 at 1.6 eV and 9.1 at 4.5 eV. For light polarised across c, the ε₂ of the transitions between bands is already over 1 at 0.3 eV, the lowest energy that is looked at, so no onset is given. A clear window, in which it stays under 1 just above the plasmon, is looked for only where the plasmon lies under 5 eV.", "At 633 nm, by axis, ε is 1.9 + 18i across c and 6.2 + 7.9i along c. Depending on the polarisation, it reflects 50% across c and 32% along c, a contrast of 18 points.", "Between 0.5 and 5 eV, a small sphere of it in water absorbs with its most prominent peak at 2.96 eV, where its cross-section for each volume is 27 μm² per μm³ and ε is 1.5 + 7.2i for the polarisation that absorbs most. By 5 eV that cross-section has risen further, to 38. The sphere's plasmon needs ε₁ near −3.5 and a small ε₂.", "From 5.10 eV to 7.23 eV, ε₁ is negative for one polarisation and positive for another, and that is the widest of several such stretches. But to count as hyperbolic it has to be larger in size than ε₂ in both, and no such range is 0.05 eV wide. Within that stretch it comes nearest at 6.76 eV, where ε is −1.4 + 4.4i across c and 2.3 + 6.2i along c."]}, "run_times": {"this_property": ["r²SCAN single point with independent-particle optics (5 atoms, 1,600 k-points, 800-point k-mesh for the optics, 63 bands, k·p interpolation between the k-points, spin-polarised): 1.7 min on 4 vCPUs (AMD EPYC)."]}}